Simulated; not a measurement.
{"formula": "YRh2GaSi", "space_group": "P4/nmm", "property": "relaxed structure and formation energy", "method": {"name": "r²SCAN", "program": "dft", "known_error": "On alloys and other crystals with few anions or none in our tests, it missed measured formation enthalpies by 0.05 eV per atom and volumes by 1.5% on average. Its competing phases and elements may have used any of our builds. Put on one zero, their energies agreed within 0.13 meV per atom in nine of ten, but about one magnetic run in fifty ended in another state."}, "notes": ["A learned potential took the relaxation's first steps, and DFT finished it. No distortion of lower symmetry was looked for, except any that an order of spins or orbitals brings, so the crystal may be unstable against one.", "The hull is built from a list of measured and predicted phases of these elements, in the same method. Most of those were relaxed by a learned potential and then loosely by DFT, which in a few left the potential's cell as it was.", "In our tests the cohesive energies of 22 transition metals missed by 0.4 eV per atom on average, and a compound carries its elements' errors in proportion.", "The states at the Fermi level are averaged over about 0.1 eV.", "A label such as Rh1 counts that element's sites, in the structure's order.", "The formation energy is relative to hcp Y (ferromagnetic in r²SCAN, unlike the real metal; the moments lower that metal by about 40 meV per Y atom), fcc Rh, α-Ga and diamond Si.", "Our list of phases has no other structure of this formula, so none was compared."], "structure": {"origin_choice": 2, "cell": {"a": 4.084, "c": 10.15}, "sites": [["Y", "2c", 0.25, 0.25, 0.2479], ["Rh", "2a", 0.75, 0.25, 0], ["Rh", "2c", 0.25, 0.25, 0.6459], ["Ga", "2b", 0.75, 0.25, 0.5], ["Si", "2c", 0.25, 0.25, 0.8762]], "relaxed_in": "r²SCAN", "before_relaxation": {"source": "a calculated one from the Open Quantum Materials Database", "space_group": "P4/nmm", "origin_choice": 2, "cell": {"a": 4.105, "c": 10.255}, "sites": [["Y", "2c", 0.25, 0.25, 0.2472], ["Rh", "2a", 0.75, 0.25, 0], ["Rh", "2c", 0.25, 0.25, 0.647], ["Ga", "2b", 0.75, 0.25, 0.5], ["Si", "2c", 0.25, 0.25, 0.876]]}}, "values": {"formation_energy_eV_per_atom": -1.054, "energy_above_hull_meV_per_atom": 0, "cohesive_energy_eV_per_atom": 5.56, "band_gap_eV": 0.0, "states_at_fermi_level_per_eV_per_atom": 0.58, "unenhanced_sommerfeld_coefficient_mJ_per_K2_per_mol_of_atoms": 1.36, "density_g_per_cm3": 7.7, "volume_Å3_per_atom": 16.93, "magnetic_order": "none", "dimensions_of_bonding": 3, "is_polar": false, "nearest_neighbours_Å": {"Rh–Si": 2.34, "Rh–Ga": 2.52, "Y–Rh": 3.08}, "neighbours": {"Y": "8 Rh (4 at 3.08 and 4 at 3.24 Å), 4 Si at 3.15 Å and 4 Ga at 3.27 Å [1 more Si at 3.77 Å]", "Rh1": "4 Si at 2.40 Å, 4 Rh at 2.89 Å and 4 Y at 3.24 Å", "Rh2": "1 Si at 2.34 Å, 4 Ga at 2.52 Å and 4 Y at 3.08 Å", "Ga": "4 Rh at 2.52 Å, 4 Ga at 2.89 Å and 4 Y at 3.27 Å [distorted cuboctahedron]", "Si": "5 Rh (1 at 2.34 and 4 at 2.40 Å) and 4 Y at 3.15 Å [1 more Y at 3.77 Å]"}, "shortest_distances_of_other_pairs_Å": {"Si–Si": 3.83}, "lowest_mixture_of_other_formulas": [{"formula": "YRh2Si2", "space_group": "I4/mmm", "share_of_atoms": 0.375, "formation_energy_eV_per_atom": -1.194, "structure_is_from": "the Materials Project"}, {"formula": "Y2Rh3Ga5", "space_group": "Ibam", "share_of_atoms": 0.25, "formation_energy_eV_per_atom": -0.876, "structure_is_from": "OQMD"}, {"formula": "Y2Rh4Ga3", "space_group": "Cmce", "share_of_atoms": 0.225, "formation_energy_eV_per_atom": -0.909, "structure_is_from": "OQMD"}, {"formula": "YRh3Si2", "space_group": "Imma", "share_of_atoms": 0.15, "formation_energy_eV_per_atom": -1.132, "structure_is_from": "the Materials Project"}], "energy_above_that_mixture_meV_per_atom": -13}, "notes_on_the_results": {"notes": ["The relaxed crystal is itself among the listed phases, one from OQMD.", "No lower state came from starting with parallel or opposed spins."]}, "run_times": {"relaxation_and_ground_state": ["The learned potential PET-MAD, first guess at the structure, which DFT may not use (10 atoms): 14 s on 4 vCPUs (AMD EPYC).", "r²SCAN single point, 11 runs: from 13 s (10 atoms, 196 k-points, light settings) to 57 s (20 atoms, 98 k-points, spin-polarised, light settings) on 4 vCPUs (Intel Xeon), summing to 4.7 min.", "r²SCAN single point, 2 runs (20 atoms, spin-polarised, light settings): 10 s (108 k-points) and 34 s (128 k-points) on 16 vCPUs.", "r²SCAN relaxation (10 atoms, 256 k-points, 6 steps): 6 s on 16 vCPUs (AMD EPYC).", "r²SCAN single point with band energies (10 atoms, 256 k-points, bands at 148 k-points): 13 s on 16 vCPUs (Intel Xeon).", "Together these used 37 vCPU-minutes."]}}